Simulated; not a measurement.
{"formula": "K2PuPd3H12", "space_group": "R-3m", "property": "orbital make-up of the electronic states", "method": {"name": "r²SCAN, with Löwdin's projections of the states", "program": "our DFT code", "known_error": "In our tests on 61 crystals, our DFT code and VASP agreed within 0.05 eV on a centre and 1 point on a share nine times in ten, but another choice of orbitals often changes a share by 10 to 60% of itself, and typically moves a centre by 0.1 eV, or by 0.3 for an early metal's d and 0.7 for a metal's p."}, "notes": ["Our DFT code projects the states on free atoms' orbitals, made orthogonal by Löwdin's method, and our own script averages over energy, so counts and shares are approximate.", "A shell's centre is the mean energy of the middle 80% of its filled states, over all its element's atoms, and its marks are the means around their 10% and 90% points. Its count includes its share of the bonds, so a formally empty shell has one too.", "Energies are from the Fermi level, and states are counted down to −12 eV, or −17 for K 3p and Pu 6d. A shell may have gaps between its marks, so its centre is a mean and needn't be a level. Weight in a distant band can pull a mark far out, and the centre too.", "In reality the 5f states of Pu are much changed by spin–orbit coupling and by correlation, which are left out, so their figures are only a rough guide.", "Densities of states are of both spins, and are converged to about 5%, except beside narrow peaks and in dips. Those at the Fermi level are averaged over about 0.1 eV, so beside a steep edge they take in its tail.", "The empty d shell of K isn't projected on, though those of Ca, Sr and Ba are. So the other atoms' figures take in part of that weight, and can read up to about a fifth higher than they would beside one of those three.", "The rest of the states lies in shells that aren't named, such as most elements' outer s, or in no orbital, as between the atoms. Most metals' empty p shells aren't projected on, so their neighbours' counts and shares take in part of that weight.", "The d shell of Pu is wide enough to take in part of the neighbours' states, so its weight in the filled states and at the Fermi level can be too high.", "The remaining notes are on the crystal's structure and ground state.", "A partly filled 5f shell has several states in r²SCAN, and a calculation can end in one that is up to 0.1 eV per atom above the lowest, with another gap and another ranking of the magnetic orders. In our tests, r²SCAN's volumes for metals with moments on plutonium ran from 6% too small to 10% too large.", "The ground state's moments on plutonium are the spins alone, without the orbital moments that spin–orbit coupling brings. The real moments on plutonium, and their order, may be quite different, and in many such metals they vanish.", "DFT can miss strong correlation in the 5f bands of plutonium, so the real states at the Fermi level may be quite different.", "r²SCAN can give a metal moments that are too large, or that the real one lacks, and can choose the wrong order."], "caution": "The crystal's structure or ground state is in some doubt; see the notes after the results.", "values": {"filled_shells": {"K 3p": {"electrons_per_atom": 6.0, "centre_eV": -14.93, "lower_mark_eV": -15.2, "upper_mark_eV": -14.8}, "Pu 6d": {"electrons_per_atom": 2.3, "centre_eV": -4.36, "lower_mark_eV": -7.1, "upper_mark_eV": -0.7}, "Pu 5f": {"electrons_per_atom": 5.3, "centre_eV": -1.16, "lower_mark_eV": -2.3, "upper_mark_eV": -0.5}, "Pd 4d": {"electrons_per_atom": 9.1, "centre_eV": -4.17, "lower_mark_eV": -6.8, "upper_mark_eV": -2.6}, "H 1s": {"electrons_per_atom": 1.2, "centre_eV": -5.05, "lower_mark_eV": -7.3, "upper_mark_eV": -2.3}}, "states_at_the_fermi_level_per_eV_per_atom": 0.18, "mean_states_per_eV_per_atom_in_ranges_from_the_fermi_level": {"−1.5 to 0 eV": 0.24, "−0.3 to 0 eV": 0.15, "0 to 0.3 eV": 0.28, "0 to 1.5 eV": 0.2}, "shares_at_the_fermi_level_percent": {"Pu 5f": 28, "Pd 4d": 26, "H 1s": 23, "Pu 6d": 18, "the rest": 5}, "states_at_the_fermi_level_per_eV_per_atom_of_its_element": {"Pu 6d": 0.61, "Pu 5f": 0.91, "Pd 4d": 0.28, "H 1s": 0.063}}, "structure": {"cell": {"a": 6.997, "c": 14.681}, "sites": [["K", "6c", 0, 0, 0.39], ["Pu", "3a", 0, 0, 0], ["Pd", "9d", 0.5, 0, 0.5], ["H", "18h", 0.1165, 0.8835, 0.1538], ["H", "18h", 0.1557, 0.8443, 0.721]], "relaxed_in": "r²SCAN", "starting_structure": "a calculated one from the Alexandria database"}, "ground_state": {"method": "r²SCAN", "program": "our DFT code", "energy_above_hull_meV_per_atom": 45, "magnetic_order": "ferromagnetic", "kind_of_order_is_decided_in_this_method": false}, "notes_on_the_results": {"notes": ["Within 1.5 eV of the Fermi level the density of states, per eV and atom and averaged over about 0.1 eV, is highest (0.38) at the lower end of that range. Within 1.5 eV of the Fermi level it is lowest (0.055) at +0.70 eV.", "The remaining notes are on the crystal's structure and ground state.", "The magnetic order is undecided, since an order that lay near or below parallel spins in rougher runs has no final run on this structure.", "A distortion to a lower symmetry strains the crystal by up to 0.6% and shifts atoms by up to 0.04 Å, which is averaged out in the structure that is given."]}, "run_times": {"this_property": ["Our DFT code, r²SCAN single point with density of states, 2 runs (36 atoms, 12×12×12 k-mesh for the density of states, spin-polarised): 18 min (7×7×7 k-mesh) and 29 min (10×10×10 k-mesh) on 16 vCPUs (Intel Xeon)."]}}